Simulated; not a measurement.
{"formula": "La(CN2)Br", "space_group": "P2_1/m", "property": "refractive index and optical absorption", "method": {"name": "r²SCAN by independent particles, moved to HSE06's gap, without excitons, local fields, phonons or spin–orbit coupling", "program": "dft", "known_error": "In our tests on 54 crystals with direct gaps over 1.2 eV, it missed the refractive index measured below the gap by 3% on average, while Abbe numbers were about a quarter too high, and absorption near the edge was often only half the measured."}, "notes": ["Local fields, which are strong in a molecule or a molecular ion, would lower the index most along its bonds, and can halve the birefringence. r²SCAN misplaces the f levels of La, so the transitions from or to them are unreliable.", "The onsets rest on HSE06's gap, which is too narrow in such halides, and leave out excitons, which lower a real edge and so take back part of that error. In our tests on five, that gap lay from 1.5 eV under the measured edge of absorption to 0.3 above it.", "The remaining notes are on the crystal's structure and ground state.", "The gap in r²SCAN is typically 20 to 30% too narrow, by our tests."], "values": {"refractive_index_at_long_wavelengths": 2.14, "electronic_permittivity": 4.58, "refractive_index_at_589_nm": 2.2, "refractive_index_at_589_nm_by_polarisation": {"along b": 2.02, "nearly perpendicular to the ab plane": 2.05, "at 9° from a": 2.5}, "birefringence_at_long_wavelengths": 0.432, "birefringence_at_589_nm": 0.483, "abbe_number": 25, "onset_of_direct_absorption_at_1_per_μm_eV": 4.73, "onset_above_band_gap_eV": 0.19, "onset_of_direct_absorption_at_10_per_μm_eV": 4.79, "direct_absorption_at_589_nm_per_μm": 0, "efficiency_of_an_ideal_solar_cell_0.5_μm_thick_by_direct_absorption_percent": 0.0}, "structure": {"cell": {"a": 5.396, "b": 4.088, "c": 7.839, "beta": 99.84}, "sites": [["La", "2e", 0.177, 0.25, 0.2246], ["C", "2e", 0.3482, 0.25, 0.8634], ["N", "2e", 0.1255, 0.25, 0.8844], ["N", "2e", 0.5678, 0.25, 0.8471], ["Br", "2e", 0.7407, 0.25, 0.4527]], "relaxed_in": "r²SCAN", "starting_structure": "a calculated one, made by putting other elements into a structure from the Materials Project or the Crystallography Open Database and relaxing it with the learned potential PET-OMat"}, "ground_state": {"method": "r²SCAN", "program": "dft", "energy_above_hull_meV_per_atom": 0, "magnetic_order": "none"}, "notes_on_the_results": {"notes": ["Every transition is moved up by 0.89 eV, which makes the least direct gap 4.70 eV, as in HSE06. The band gap in HSE06 is 4.54 eV, and without phonons nothing is absorbed between the two.", "The transition across r²SCAN's least direct gap, at Γ, is forbidden or nearly so: its Kane energy 2|p|²/m is under 0.01 eV. The first transition at that point whose mean Kane energy is 1 eV or more lies 1.53 eV higher. But absorption is strong just above that gap, so the transition across the least direct gap doesn't describe the edge.", "Some polarisation reaches 1 per μm at 4.72 eV, and at 4.82 eV all of them do, a spread of 0.10 eV. The first polarisation lies at 20° from a and the last along b, 90° apart.", "Up to 12 eV, the mean ε₂, smoothed by 0.1 eV, has peaks of 4.6 at 5.2 eV and 7.5 at 7.1 eV."]}, "run_times": {"this_property": ["HSE06 single point with band energies (10 atoms, 36 k-points, bands at 7 k-points): 9 s on 16 vCPUs (AMD EPYC).", "r²SCAN single point with independent-particle optics (10 atoms, 96 k-points, 48-point k-mesh for the optics, 91 bands, k·p interpolation between the k-points): 37 s on 4 vCPUs (AMD EPYC).", "r²SCAN single point with independent-particle optics (10 atoms, 96 k-points, 1 k-point for the optics, 44 empty bands): 9 s on 4 vCPUs (AMD EPYC).", "Together these used 5.5 vCPU-minutes."]}}